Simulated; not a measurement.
{"formula": "Zn4B6O13", "space_group": "I-43m", "property": "spin–orbit splittings at the band edges", "method": {"name": "r²SCAN with spin–orbit coupling", "program": "dft", "known_error": "In our tests on 11 semiconductors with no atom heavier than tellurium, r²SCAN's split-off energies were typically 5% under the measured ones (in Carrier and Wei, arXiv:cond-mat/0403409), while its gaps are usually too narrow, and its spin splittings have had only one test against measurement (Sakano et al., arXiv:1205.3005)."}, "notes": ["The bands, and so the gap, were made self-consistent with spin–orbit coupling, with no atom moved.", "The remaining notes are on the crystal's structure and ground state.", "The gap in r²SCAN is typically 20 to 30% too narrow, by our tests."], "values": {"r²SCAN_gap_without_the_coupling_eV": 4.1, "r²SCAN_gap_with_the_coupling_eV": 4.1, "valence_top_at": "N", "conduction_bottom_at": "Γ", "valence_spin_splitting_meV": 0, "valence_spin_splitting_coefficient_α_eV_Å": "under 0.05", "conduction_spin_splitting_meV": 0, "conduction_spin_splitting_coefficient_α_eV_Å": "under 0.05"}, "measured": ["Measured: band gap 5.8 eV.", "Measured: band gap 5.82 eV (powder, absorption spectroscopy).", "Measured: band gap 5.71 eV (UV cutoff edge in transmission)."], "structure": {"cell": {"a": 7.463}, "sites": [["Zn", "8c", 0.1527, 0.1527, 0.1527], ["B", "12d", 0.25, 0.5, 0], ["O", "2a", 0, 0, 0], ["O", "24g", 0.14, 0.14, 0.4151]], "relaxed_in": "r²SCAN", "starting_structure": "a measured one from the Crystallography Open Database"}, "ground_state": {"method": "r²SCAN", "program": "dft", "energy_above_hull_meV_per_atom": 0, "magnetic_order": "none"}, "notes_on_the_results": {"notes": ["Without the coupling, neither edge is a threefold level that lies clear of the other bands, so no split-off energy is given.", "Spins at the valence edge: the band's two branches lie within 1 meV of each other. Near N they have no splitting that is linear in k, or one with a coefficient under 0.05 eV Å.", "Spins at the conduction edge: the band's two branches lie within 1 meV of each other. Near Γ they have no splitting that is linear in k, or one with a coefficient under 0.05 eV Å."]}, "run_times": {"this_property": ["r²SCAN+SOC single point with band energies (23 atoms, 4×4×4 k-mesh, with a search for the band edges): 61 s on 16 vCPUs (AMD EPYC)."]}}